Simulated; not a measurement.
{"formula": "FeO(OH)", "space_group": "Cmc2_1", "property": "lattice thermal conductivity", "of": {"temperature_K": 300}, "method": {"name": "the phonons' Boltzmann equation with three-phonon, four-phonon and isotope scattering but none by spins, and wave-like tunnelling between branches, on forces from r²SCAN+U+rVV10", "program": "The DFT code, phono3py 4.13 and FourPhonon 1.3, with our own scripts for the force constants", "known_error": "In our test of r²SCAN+rVV10 near 300 K on 14 crystals of layers or chains, and none of molecules, it was typically a factor of 1.4 from the measured value, and mostly too high. None of those was a metal or a magnet, or held hydrogen."}, "notes": ["The conductivity is a mean over directions, for the perfect lattice as it is at 0 K, whether or not that survives to this temperature.", "The force constants were fitted to the forces in 86 randomly displaced supercells, with Born charges found by perturbation theory with PBEsol+U, on the crystal as relaxed in that, with a U of 3.5 eV on Fe.", "Across weak bonds the value is the least sure: in three layered crystals, other random supercells moved it by 11 to 24%, and the ratio of the best direction to the worst by up to 37%.", "The strongest bonds set the cubic forces' share, which says little of a loosely held atom.", "The carriers' medians are weighted by the heat that each mode carries, and that of the free path needn't be the product of the other two. These medians follow whichever modes still carry the heat, so more scattering can raise them.", "The carriers' speed along a direction is only its part that way, and the figures that name no direction are of the mean.", "Branches are counted from the lowest at each wavevector.", "The phonons' mesh has 1,170 wavevectors, and a listed mode's share of the heat is that of all its equivalent wavevectors together. The modes nearest Γ also stand for the longer waves that the mesh misses, so their shares, and those of the lowest frequencies, depend on the mesh.", "Tunnelling between branches is in the conductivity, and is left out of the shares of the heat and of the medians.", "The grains' walls are taken to scatter every phonon. The values by axis within one grain include tunnelling.", "The crystal is taken as perfectly ordered, and any mixing of its elements on one kind of site, as in a solid solution, would usually lower the conductivity, and greatly if their masses differ widely.", "Hydrogen's zero-point motion is large, and its effect on the force constants is left out. In our test, r²SCAN gave LiH 1.5 times its measured conductivity, and NaH 3 times a pressed pellet's.", "An element's sites are numbered in the order in which the structure lists them.", "The heat capacity and the diffusivity too are the vibrations' alone.", "Wavevectors q are in the reciprocal axes of the conventional cell. After ≡ comes the shortest equivalent one.", "The remaining notes are on the crystal's structure and ground state.", "A real form can lie above another if it is made at high pressure or temperature. DFT can also misrank two forms, as r²SCAN puts rutile above anatase, and hcp Co above bcc.", "In our tests on oxides, the gap in r²SCAN with a U missed measured ones by 0.5 eV on average, and was about as often too wide as too narrow.", "r²SCAN+U+rVV10 can choose the wrong magnetic order, or give one to a crystal that really has none."], "caution": "The crystal's structure or ground state is in some doubt; see the notes after the results.", "values": {"conductivity_W_per_m_K": 19, "conductivity_by_axis_W_per_m_K": {"a": 26, "b": 6.7, "c": 24}, "isotopically_pure_conductivity_W_per_m_K": 19, "conductivity_in_100_nm_grains_W_per_m_K": 11, "conductivity_by_axis_within_one_100_nm_grain_W_per_m_K": {"a": 14, "b": 3.3, "c": 14}, "frequency_below_which_heat_is_carried_in_100_nm_grains_cm-1": {"50%": 117, "90%": 304}, "percent_of_heat_by_the_lowest_three_branches_in_100_nm_grains": 73, "lattice_thermal_diffusivity_mm2_per_s": 6.8, "isochoric_heat_capacity_MJ_per_m3_K": 2.77, "heat_carriers": {"median_free_path_nm": 71, "median_speed_km_per_s": 3.7, "median_lifetime_ps": 14, "percent_of_heat_capacity_that_carries_half_the_heat": 0.94}, "heat_carriers_along_the_best_direction": {"median_speed_km_per_s": 3.7, "median_lifetime_ps": 14, "percent_of_heat_capacity_that_carries_half_the_heat": 0.56}, "heat_carriers_along_the_worst_direction": {"median_speed_km_per_s": 2.3, "median_lifetime_ps": 24, "percent_of_heat_capacity_that_carries_half_the_heat": 0.18}, "frequency_below_which_heat_is_carried_cm-1": {"50%": 76, "90%": 232}, "percent_of_heat_by_frequency_cm-1": {"0 to 50": 24, "50 to 100": 37, "100 to 150": 19, "150 to 200": 8, "200 to 250": 3, "250 to 300": 3, "300 to 350": 1, "over 350": 5}, "percent_of_heat_by_branch": {"1": 35, "2": 24, "3": 25, "4": 3, "5": 3, "6": 2, "7 to 24": 7}, "modes_that_carry_the_most_heat": [{"branch": 1, "at": "q = (0, 0, 1/13)", "equivalent_wavevectors": 2, "frequency_cm-1": 28, "speed_km_per_s": 4.1, "lifetime_ps": 290, "percent_of_heat": 3.8}, {"branch": 1, "at": "q = (0, 1/3, 1/13)", "equivalent_wavevectors": 4, "frequency_cm-1": 33, "speed_km_per_s": 3.5, "lifetime_ps": 160, "percent_of_heat": 3.4}, {"branch": 2, "at": "q = (1/15, 0, 0)", "equivalent_wavevectors": 2, "frequency_cm-1": 30, "speed_km_per_s": 4.1, "lifetime_ps": 220, "percent_of_heat": 3.3}, {"branch": 3, "at": "q = (1/15, 0, 1/13)", "equivalent_wavevectors": 4, "frequency_cm-1": 74, "speed_km_per_s": 7.4, "lifetime_ps": 32, "percent_of_heat": 2.7}, {"branch": 3, "at": "q = (1/15, 0, 0)", "equivalent_wavevectors": 2, "frequency_cm-1": 55, "speed_km_per_s": 7.5, "lifetime_ps": 52, "percent_of_heat": 2.6}, {"branch": 3, "at": "q = (1/15, 1/3, 0)", "equivalent_wavevectors": 4, "frequency_cm-1": 62, "speed_km_per_s": 6.2, "lifetime_ps": 34, "percent_of_heat": 2.3}, {"branch": 3, "at": "q = (1/15, 1/3, 1/13)", "equivalent_wavevectors": 8, "frequency_cm-1": 84, "speed_km_per_s": 6.3, "lifetime_ps": 17, "percent_of_heat": 2.1}, {"branch": 1, "at": "q = (1/15, 0, 1/13)", "equivalent_wavevectors": 4, "frequency_cm-1": 32, "speed_km_per_s": 3.8, "lifetime_ps": 80, "percent_of_heat": 1.8}], "heat_capacity_weighted_anharmonic_linewidth_percent_of_frequency": 1.8, "cubic_forces_at_classical_thermal_displacements_percent_of_harmonic": 19, "four_phonon_percent_of_heat_carrying_phonons_scattering": 7, "tunnelling_percent_of_conductivity": 1}, "measured": ["Measured on FeOOH (goethite, Pnma): thermal conductivity 2.91 W/(m K) (polycrystal, 298 K)."], "structure": {"cell": {"a": 3.063, "b": 12.39, "c": 3.882}, "sites": [["Fe", "4a", 0, 0.1765, 0], ["O", "4a", 0, 0.2093, 0.4994], ["O", "4a", 0, 0.429, 0.5034], ["H", "4a", 0, 0.4821, 0.3098]], "relaxed_in": "r²SCAN+U+rVV10 (U = 2.5 eV on Fe)", "starting_structure": "a measured one from the Crystallography Open Database"}, "ground_state": {"method": "r²SCAN+U+rVV10", "program": "dft", "energy_above_hull_meV_per_atom": 31, "magnetic_order": "antiferromagnetic"}, "notes_on_the_results": {"notes": ["The forces are those of the antiferromagnetic state that was calculated, at 0 K. Its spins then have less symmetry than the crystal, so the fit averages the force constants over their domains, and misses the harmonic forces by 1.3%. Heat that the spins carry is left out, and so is their scattering of phonons. That scattering would lower the lattice's part, above all where the spins are disordered. In our test at 300 K, MnF₂, MnO and MnTe, and NiO and Fe₂O₃ with a U, came out at 0.7 to 1.4 times their measured conductivities, but Cr₂O₃ at 3.4 times.", "The conductivity would be 8% higher without four-phonon scattering, and 2% lower in the relaxation-time approximation.", "Our own correction for the longest sound waves, which phono3py's mesh samples poorly, gives 13% of the conductivity.", "By the fitted force constants, the lowest optical mode at Γ is 147 cm⁻¹, moving the atoms mostly along a, with 78% of its kinetic energy on Fe and 21% on O (21% on O2); and the lowest mode of the waves that double the cell, at the zone-boundary point q = (1, 0, 0) ≡ (0, 1, 0), is 38 cm⁻¹, moving the atoms mostly along a, with 63% of its kinetic energy on Fe and 36% on O (19% on O1 and 17% on O2). Under 40 cm⁻¹ the fit can be off by tens of cm⁻¹, and can hide a weak instability. A mode can be low because its atoms are heavy, so these shares needn't show which atom is held most loosely.", "A separate calculation of its harmonic spectrum, by frozen waves, found no imaginary mode at its own wavevectors.", "The remaining notes are on the crystal's structure and ground state.", "An atom of Fe has a shortest bond of 1.98 Å, against 1.81 in the starting structure. So it may have ended in a higher spin state than the real crystal's, and then the structure, moments and gap aren't the real one's.", "The crystal lies 31 meV per atom above another structure of this formula, a measured one (COD 2211652) in space group Pnma."]}, "run_times": {"this_property": ["Drawing of randomly displaced supercells: 3 s on 4 vCPUs (Intel Xeon).", "r²SCAN+U+rVV10 single point, 90 runs (spin-polarised): from 9 s (64 atoms, 4 k-points) to 45 s (80 atoms, 2×2×2 k-mesh) on 16 vCPUs, summing to 30 min.", "PBEsol+U single point (16 atoms, 81 k-points, spin-polarised): 7 s on 4 vCPUs (AMD EPYC).", "PBEsol+U relaxation, 2 runs (16 atoms, spin-polarised): 11 s (270 k-points, 2 steps) and 36 s (81 k-points, 8 steps) on 16 vCPUs.", "PBEsol+U single point with band energies, 2 runs (16 atoms, 270 k-points, spin-polarised): 14 s (bands at 10 k-points) and 25 s (bands at 141 k-points) on 16 vCPUs (Intel Xeon).", "PBEsol+U DFPT permittivity and Born charges with their ground state (16 atoms, 108 k-points, further k-points of its own for the field's response, spin-polarised): 24 s on 16 vCPUs (Intel Xeon).", "phono3py and FourPhonon, phonon Boltzmann transport with three-phonon scattering and randomly sampled four-phonon processes, after a fit of force constants to given forces (8 atoms, 1,170 three-phonon q-points): 3.9 min on 16 vCPUs (AMD EPYC).", "Together these used 9.5 vCPU-hours."]}}